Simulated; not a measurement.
{"formula": "Sc2Al", "space_group": "P6_3/mmc", "property": "plasma frequency and Fermi velocity", "method": {"name": "r²SCAN", "program": "The DFT code and BoltzTraP2 26.3.1", "known_error": "In our tests on 28 metals, its plasma frequencies missed the measured ones by 13% in the median and were mostly too high, most of all in the magnets Fe and FeSn, at 1.7 and 2.6 times the measured."}, "notes": ["BoltzTraP2 interpolated the bands from 320 irreducible k-points. The sums over the Fermi surface are at 300 K, without spin–orbit coupling. The plasma frequency is Drude's, unscreened. All electrons are taken to have one mean free path λ, which isn't calculated. Correlations that make electrons heavier are left out.", "These are the figures of the magnetic order that is given, and can change much with that order."], "caution": "The crystal's structure or ground state is in some doubt; see the notes after the results.", "values": {"plasma_frequency_eV": 2.82, "rms_fermi_velocity_1e5_m_per_s": 2.65, "resistivity_times_mean_free_path_1e-16_ohm_m2": 17.8, "lowest_plasma_frequency_eV": 2.64, "highest_plasma_frequency_eV": 3.13, "resistivity_times_mean_free_path_along_best_axis_1e-16_ohm_m2": 14.6, "resistivity_times_mean_free_path_along_worst_axis_1e-16_ohm_m2": 20.1, "spin_polarisation_of_current_percent": 22}, "structure": {"cell": {"a": 4.89, "c": 6.166}, "sites": [["Sc", "2a", 0, 0, 0], ["Sc", "2c", "1/3", "2/3", 0.25], ["Al", "2d", "1/3", "2/3", 0.75]], "relaxed_in": "r²SCAN", "starting_structure": "a calculated one from the Materials Project"}, "ground_state": {"method": "r²SCAN", "program": "dft", "energy_above_hull_meV_per_atom": 0, "magnetic_order": "ferromagnetic"}, "notes_on_the_results": {"notes": ["The plasma frequency is 2.64 eV in the ab plane and 3.13 along c, with a root mean square of 2.82.", "The resistivity times λ is 20.1 × 10⁻¹⁶ Ω m² in the ab plane and 14.6 along c, with a harmonic mean of 17.8.", "The mean plasma frequency is 2.20 eV for the majority spin and 1.76 eV for the minority spin, which add in squares. In these sums the two spins have 0.71 and 0.21 states per eV and atom, with root-mean-square velocities of 2.35 and 3.47 × 10⁵ m/s. With one relaxation time, the current's spin polarisation is 22%, in favour of the majority spin.", "The remaining notes are on the crystal's structure and ground state.", "DFT often gives a metal weak moments that the real one lacks, so this one's may not be real."]}, "run_times": {"this_property": ["r²SCAN single point with band energies (6 atoms, 800 k-points, bands at 70 k-points, spin-polarised): 48 s on 4 vCPUs (Intel Xeon).", "r²SCAN single point with band energies, 4 runs (6 atoms, 800 k-points, spin-polarised): from 18 s (bands at 144 k-points) to 25 s (bands at 320 k-points) on 16 vCPUs (AMD EPYC), summing to 90 s.", "BoltzTraP2, band interpolation and Boltzmann transport, 3 runs (6 atoms, 9 bands): from 4 s (320 irreducible k-points) to 5 s (144 irreducible k-points) on 4 vCPUs (Intel Xeon), summing to 14 s.", "Together these used 28 vCPU-minutes."]}}